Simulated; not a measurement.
{"formula": "BaPd2Ge3", "space_group": "Cmcm", "property": "relaxed structure and formation energy", "method": {"name": "r²SCAN", "program": "dft", "known_error": "On alloys and other crystals with few anions or none in our tests, it missed measured formation enthalpies by 0.05 eV per atom and volumes by 1.5% on average. Its competing phases and elements may have used any of our builds. Put on one zero, their energies agreed within 0.13 meV per atom in nine of ten, but about one magnetic run in fifty ended in another state."}, "notes": ["A learned potential took the relaxation's first steps, and DFT finished it. No distortion of lower symmetry was looked for, except any that an order of spins or orbitals brings, so the crystal may be unstable against one.", "The hull is built from a list of measured and predicted phases of these elements, in the same method. Most of those were relaxed by a learned potential and then loosely by DFT, which in a few left the potential's cell as it was.", "In our tests the cohesive energies of 22 transition metals missed by 0.4 eV per atom on average, and a compound carries its elements' errors in proportion.", "The states at the Fermi level are averaged over about 0.1 eV.", "A label such as Ge1 counts that element's sites, in the structure's order.", "The formation energy is relative to bcc Ba, fcc Pd (ferromagnetic in r²SCAN, unlike the real metal; the moments lower that metal by about 10 meV per Pd atom) and diamond Ge.", "Our list of phases has no other structure of this formula, so none was compared."], "structure": {"cell": {"a": 8.335, "b": 9.901, "c": 6.348}, "sites": [["Ba", "4c", 0, 0.2021, 0.25], ["Pd", "8e", 0.3267, 0, 0], ["Ge", "4c", 0, 0.6355, 0.25], ["Ge", "8g", 0.148, 0.8822, 0.25]], "relaxed_in": "r²SCAN", "before_relaxation": {"source": "a calculated one from the Alexandria database", "space_group": "Cmcm", "cell": {"a": 8.461, "b": 9.8, "c": 6.475}, "sites": [["Ba", "4c", 0, 0.2027, 0.25], ["Pd", "8e", 0.325, 0, 0], ["Ge", "4c", 0, 0.6315, 0.25], ["Ge", "8g", 0.1486, 0.8798, 0.25]]}}, "values": {"formation_energy_eV_per_atom": -0.521, "energy_above_hull_meV_per_atom": 91, "cohesive_energy_eV_per_atom": 4.17, "band_gap_eV": 0.0, "states_at_fermi_level_per_eV_per_atom": 0.55, "unenhanced_sommerfeld_coefficient_mJ_per_K2_per_mol_of_atoms": 1.29, "density_g_per_cm3": 7.2, "volume_Å3_per_atom": 21.83, "magnetic_order": "none", "dimensions_of_bonding": 3, "is_polar": false, "nearest_neighbours_Å": {"Ge–Ge": 2.47, "Pd–Ge": 2.47, "Ba–Ge": 3.4}, "neighbours": {"Ba": "10 Ge at 3.40 to 3.56 Å and 8 Pd (4 at 3.65 and 4 at 3.73 Å) [3 more Ge at 4.22 to 4.29 Å]", "Pd": "4 Ge (2 at 2.47 and 2 at 2.53 Å), 3 Pd (1 at 2.89 and 2 at 3.17 Å) and 4 Ba (2 at 3.65 and 2 at 3.73 Å)", "Ge1": "4 Pd at 2.53 Å, 2 Ge at 2.74 Å and 2 Ba at 3.56 Å [3 more Ba at 4.22 to 4.29 Å]", "Ge2": "2 Ge at 2.47 and 2.74 Å, 2 Pd at 2.47 Å and 4 Ba (1 at 3.40, 1 at 3.43 and 2 at 3.51 Å)"}, "lowest_mixture_of_other_formulas": [{"formula": "BaPd2Ge2", "space_group": "Cmcm", "share_of_atoms": 0.417, "formation_energy_eV_per_atom": -0.717, "structure_is_from": "Alexandria"}, {"formula": "BaPdGe3", "space_group": "I4mm", "share_of_atoms": 0.417, "formation_energy_eV_per_atom": -0.585, "structure_is_from": "the Materials Project"}, {"formula": "PdGe", "space_group": "Pnma", "share_of_atoms": 0.167, "formation_energy_eV_per_atom": -0.418, "structure_is_from": "the Materials Project"}], "energy_above_that_mixture_meV_per_atom": 91}, "notes_on_the_results": {"notes": ["No lower state came from starting with parallel or opposed spins."]}, "run_times": {"relaxation_and_ground_state": ["The learned potential PET-MAD, first guess at the structure, which DFT may not use (12 atoms): 14 s on 4 vCPUs (AMD EPYC).", "r²SCAN single point, 7 runs (12 atoms): from 21 s (36 k-points, spin-polarised) to 60 s (144 k-points, spin-polarised, light settings) on 4 vCPUs (Intel Xeon), summing to 5.2 min.", "r²SCAN single point, 4 runs: from 15 s (12 atoms, 360 k-points) to 26 s (24 atoms, 72 k-points, spin-polarised, light settings) on 16 vCPUs (Intel Xeon), summing to 77 s.", "r²SCAN relaxation (12 atoms, 150 k-points, 6 steps): 18 s on 16 vCPUs (Intel Xeon).", "r²SCAN single point with band energies (12 atoms, 180 k-points, bands at 154 k-points): 33 s on 16 vCPUs (Intel Xeon).", "Together these used 56 vCPU-minutes."]}}